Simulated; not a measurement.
{"formula": "K2CeHgS4", "space_group": "P2/m", "property": "spin–orbit splittings at the band edges", "method": {"name": "r²SCAN with spin–orbit coupling", "program": "dft", "known_error": "In our tests on 11 semiconductors with no atom heavier than tellurium, r²SCAN's split-off energies were typically 5% under the measured ones (in Carrier and Wei, arXiv:cond-mat/0403409), while its gaps are usually too narrow, and its spin splittings have had only one test against measurement (Sakano et al., arXiv:1205.3005)."}, "notes": ["The bands, and so the gap, were made self-consistent with spin–orbit coupling, with no atom moved.", "The crystal has an inversion, which with time reversal keeps every level twofold, so no band's spins are split.", "Coordinates of k are in the reciprocal axes of the conventional cell.", "The remaining notes are on the crystal's structure and ground state.", "r²SCAN leaves the 4f electron of trivalent Ce at the Fermi level, which can make an insulator a metal. A partly filled 4f shell has several states in r²SCAN, and a calculation can end in one that is up to 0.1 eV per atom above the lowest.", "Without spin–orbit coupling, a narrow gap in r²SCAN+rVV10 of a compound of Sb, Te, Hg or Tl can be too wide as well as too narrow.", "With spin–orbit coupling a gap in r²SCAN+rVV10 is usually too narrow, so it needn't be nearer the real one than the gap without."], "caution": "The crystal's structure or ground state is in some doubt; see the notes after the results.", "structure": {"cell": {"a": 7.06, "b": 4.047, "c": 7.734, "beta": 110.35}, "sites": [["K", "1a", 0, 0, 0], ["K", "1e", 0.5, 0.5, 0], ["Ce", "1f", 0, 0.5, 0.5], ["Hg", "1g", 0.5, 0, 0.5], ["S", "2m", 0.2135, 0, 0.7179], ["S", "2n", 0.2661, 0.5, 0.307]], "relaxed_in": "r²SCAN+rVV10", "starting_structure": "a calculated one from the Alexandria database"}, "values": {"r²SCAN_gap_without_the_coupling_eV": 0.65, "r²SCAN_gap_with_the_coupling_eV": 0.51, "valence_top_at": "zone-boundary point k = (0.5, 0, 0)", "conduction_bottom_at": "zone-boundary point k = (0.5, 0.5, 0)", "valence_spin_splitting_meV": 0, "valence_spin_splitting_coefficient_α_eV_Å": 0, "conduction_spin_splitting_meV": 0, "conduction_spin_splitting_coefficient_α_eV_Å": 0}, "ground_state": {"method": "r²SCAN+rVV10", "program": "dft", "energy_above_hull_meV_per_atom": 63, "magnetic_order": "none"}, "notes_on_the_results": {"notes": ["Without the coupling, neither edge is a threefold level that lies clear of the other bands, so no split-off energy is given.", "The remaining notes are on the crystal's structure and ground state.", "Its Ce comes out tetravalent, with no moment, which is doubtful in a compound without N, O, F or Cl: in our tests Ce was trivalent in all 30 such compounds that had a gap and a measured structure, though most of their formulas ask for that. So the real crystal, if it exists, may have moments on Ce, and then a narrower gap or none, whatever the method's usual error."]}, "run_times": {"this_property": ["r²SCAN single point, 2 runs (8 atoms): 11 s (50 k-points) and 15 s (192 k-points) on 4 vCPUs (Intel Xeon).", "r²SCAN single point with band energies (8 atoms, 120 k-points, bands at 186 k-points): 5 s on 16 vCPUs (AMD EPYC).", "r²SCAN single point with band energies (8 atoms, 120 k-points, bands at 20 k-points): 12 s on 4 vCPUs (Intel Xeon).", "r²SCAN+SOC single point with band energies (8 atoms, 80 k-points, with a search for the band edges over many further k-points): 17 s on 16 vCPUs (Intel Xeon).", "Together these used 8.4 vCPU-minutes."]}}